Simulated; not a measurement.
{"property": "capture of carriers at a defect's level", "host": "wurtzite ZnO", "formula": "ZnO", "space_group": "P6_3mc", "defect": "Cu on a site of Zn next to In on a site of Zn", "symbol": "Cu_Zn–In_Zn", "level": "(+1/0)", "series": ["Capture at the levels of Cu_Zn–In_Zn in wurtzite ZnO", "Capture at the (+1/0) level of Cu_Zn in wurtzite ZnO, alone and with a neighbouring defect", "Capture at the (+1/0) level of In_Zn in wurtzite ZnO, alone and with a neighbouring defect"], "method": "Every value is calculated by DFT, and not measured, in our plane-wave PAW DFT code. Each is under its method's name: the screened hybrid HSE06; DD-r²SCAN, which is r²SCAN with a share of 1/ε∞ = 0.229 of unscreened exact exchange; the middle-range hybrid HISS; or plain r²SCAN, whose gap is too narrow. The cell has 140 sites, on r²SCAN's lattice, with one mean-value k-point and smooth cutoffs centred on 510 eV (HSE06 and HISS) and 540 eV (DD-r²SCAN and r²SCAN). Each charge's start came from a search of many sites, shapes and spins in r²SCAN and HSE06, on an earlier build. HSE06 relaxed those starts. To find two states that a downhill path joins, one charge's structure is then given the other charge and relaxed. Each method relaxed both states at those spins, and followed each along the line through the minima, with closed shells kept unpolarised. Lower electronic states were searched for at both minima's structures, and not at the other points. The points take a looser SCF tolerance than the default, which moved a test's energy by under 0.2 meV. Where the carrier leaves its orbital on the defect, the difference of the two curves is extended as a straight line. Levels have Kumagai and Oba's correction (Phys. Rev. B 89, 195205), and count from that method's own band edges. The ions beyond the cell are added, as a second vibration that a point charge displaces, to the relaxation energies, Huang–Rhys factors, light, barriers and cross-sections. Cross-sections follow Alkauskas, Yan and Van de Walle (Phys. Rev. B 90, 075202), on each method's anharmonic curves. All take HSE06's electron–phonon coupling with the bands within 26 meV of the edge, uncorrected for the cell's charge, and a point charge's Sommerfeld factor at HSE06's harmonic mean mass. That analysis is by our own code. There is no spin–orbit coupling, dispersion term, vibrational entropy or narrowing of the gap by vibrations.", "lab_check": {"result": "This kind missed most of the marks that were set before it was compared with measurements. Only its levels passed. The figures are HSE06's, mostly for Si, Ge and GaN, and no gate oxide or silicon nitride was checked.", "levels": "Passed in HSE06 and DD-r²SCAN, and missed in the other two. 55 of 57 were found, and missed by 0.13 eV on average (10% of the gap), and by up to 0.67. DD-r²SCAN's missed by 0.13, HISS's by 0.18 and r²SCAN's by 0.28. Differences within a host missed by 0.14 eV, which is 90% of their mean size, though those over 0.2 eV had the right sign in 93% of pairs. The only three in oxides (Ga₂O₃ and ZnO) were all about 0.4 eV too shallow (34 to 71% of their depth). HSE06's gaps of GaN and AlN are 8% too narrow, and the other hybrids' 5 to 16% too wide. Oxides' gaps may be further off.", "relaxation_energies": "Missed. 20 were too large by 0.17 eV on average (53% of the measured mean), as an offset and not a factor, and the other hybrids' were larger still. In GaN about 0.07 eV of that comes from how the measured ones are defined. Changes within a host were good to 28%, and those over 0.1 eV had the right sign in 96% of pairs. Ten phonon energies were 37% too low, largely as they leave out the ions beyond the cell.", "light": "Missed. All 16 energies were too low, by 0.45 eV on average (17%; DD-r²SCAN's missed by 12% and HISS's by 11%) and by up to 1.3 in ZnO, though changes over 0.2 eV within a host all had the right sign. Ten widths in GaN were within 11% on average, but their order was unreliable.", "cross_sections": "Missed badly. 30 of 44 got a value. The 16 that release under three times their relaxation energy were off by a median factor of 10, and by up to 10⁵. The other 14 were off by a median factor of about 6,000, and by up to 10¹⁰ or more, nearly all too low, as were all 7 at attractive centres.", "barriers": "Missed. The cross-sections' own had a value for only 11, which missed by 0.02 eV on average, or as much as their size. Of the 16 classical barriers on the curves, 8 were under 0.1 eV, and the rest were 0.12 to 2.3 eV. So a high barrier or a small cross-section here doesn't show that the real capture is slow."}, "known_error": "A random sample, of 69 levels of 25 defects, was repeated in HSE06 in a cell about twice as large, at one k-point. In gaps over 2 eV the levels moved by 0.3% of the gap on average, the relaxation energies by 1.5% of their mean and the barriers by 5% of theirs. In narrower gaps those were 1.3%, 7% and 27%, the last mostly in a few cases. Cross-sections typically moved under twofold, but at worst by over 10⁵ (in Ge). By the later, fuller set of those repeats, about one in nine distances between the minima, and one in seven Huang–Rhys factors, moved by 10% or more. Searching 26 crossings in all coordinates changed their barriers by about 20% of their mean, and lowered 5 by over 0.1 eV. In a small cell, VASP's HSE06 repeated 172 sums of the two relaxation energies to 0.3% of their mean in the wider gaps, and to 0.5% in the narrower. In one more it ended in another electronic state, and was 55% higher. A barrier that rests on an extended curve is rough. Searching 61 defects again, with three times the random moves, found a lower state at 7 of their 183 stable charges (4%).", "definitions": "Q is the mass-weighted distance along the straight line from the higher charge's minimum (x = 0) to the lower's (x = 1). A charge's relaxation energy is its energy at the other's structure above its own minimum. Its phonon energy is from the cell's curvature along Q about that minimum, and its Huang–Rhys factor counts the phonons in its relaxation. A barrier on the curves is the least classical energy at which the two states meet, with the carrier at its band's edge. Tunnelling or a crossing off the line can make a real activation energy far lower, and a repulsive centre's field adds to it. Marcus's is (released − λ)²/4λ, for the mean relaxation energy λ, where the two are within twofold. A capture is inverted if it releases more than the final charge's relaxation energy. Light's energies are vertical ones, between the level and that band's edge. They're given where they lie in the gap and both charges keep the carrier on the defect, and don't show that it glows. A width is at half height, for a Gaussian. It takes one vibration along the line for all those in the cell, and so is narrower than they would give wherever soft and stiff ones both take part. A cross-section is for direct capture by many phonons alone, into one final structure, and is the coefficient over √(3kT/m), with the density-of-states mass. It leaves out capture through excited or hydrogen-like states, other vibrations, Auger capture and light, so a real one can be far larger. The carrier is taken to be in its band, though many oxides trap holes by themselves. A host's atom between the sites, with an empty site beside it, has sometimes just swung aside by about 1 Å, with its bonds whole. A small v is a vacancy.", "notes_with_values_in_HSE06_unless_they_name_another_method": ["Some of these results are doubtful; see the notes after them."], "band_gap_eV": {"HSE06": 2.54, "DD-r²SCAN": 3.35, "HISS": 3.46, "r²SCAN": 1.26}, "level_above_valence_band_eV": {"HSE06": 2.31, "DD-r²SCAN": 2.94, "HISS": 2.81, "r²SCAN": 1.2}, "distance_between_the_minima_u½Å": {"HSE06": 3.33, "DD-r²SCAN": 3.26, "HISS": 2.08, "r²SCAN": 3.27}, "longest_move_of_an_atom_Å": {"HSE06": 0.31, "DD-r²SCAN": 0.31, "HISS": 0.15, "r²SCAN": 0.31}, "part_of_each_relaxation_energy_from_ions_beyond_the_cell_eV": 0.21, "states": [{"charge": 1, "net_spin_μB": 1, "structure_in_HSE06": "One Cu lies on a 4-fold site of Zn, with 4 O at 1.90 to 2.13 Å. One In lies on a 4-fold site of Zn, with 4 O at 2.03 to 2.07 Å. Those two atoms are 3.34 Å apart.", "relaxation_energy_eV": {"HSE06": 0.97, "DD-r²SCAN": 1.06, "HISS": 1.0, "r²SCAN": 0.68}, "phonon_energy_meV": {"HSE06": 27, "DD-r²SCAN": 29, "HISS": 42, "r²SCAN": 22}, "Huang_Rhys_factor": {"HSE06": 31.0, "DD-r²SCAN": 32.0, "HISS": 22.0, "r²SCAN": 25.0}}, {"charge": 0, "net_spin_μB": 0, "structure_in_HSE06": "One Cu lies 0.51 Å from a 4-fold site of Zn, with 4 O at 1.92 to 2.39 Å. One In lies on a 4-fold site of Zn, with 4 O at 2.00 to 2.11 Å. Those two atoms are 3.52 Å apart.", "relaxation_energy_eV": {"HSE06": 0.77, "DD-r²SCAN": 0.81, "HISS": 0.91, "r²SCAN": 0.5}, "phonon_energy_meV": {"HSE06": 20, "DD-r²SCAN": 21, "HISS": 35, "r²SCAN": 16}, "Huang_Rhys_factor": {"HSE06": 31.0, "DD-r²SCAN": 31.0, "HISS": 23.0, "r²SCAN": 22.0}}], "electron_capture": {"reaction": "Cu_Zn–In_Zn(+1) + e⁻ → Cu_Zn–In_Zn(0)", "centre": "attractive", "energy_released_eV": {"HSE06": 0.23, "DD-r²SCAN": 0.41, "HISS": 0.65, "r²SCAN": 0.06}, "barrier_on_the_curves_eV": {"DD-r²SCAN": 0.06, "HISS": 0.02}, "Marcus's_barrier_eV": {"HSE06": 0.12, "DD-r²SCAN": 0.07, "HISS": 0.02, "r²SCAN": 0.12}, "absorbed_light_that_frees_the_carrier_eV": {"HSE06": 1.2, "DD-r²SCAN": 1.47, "HISS": 1.65, "r²SCAN": 0.74}, "doubts_on_the_cross_section": "An attractive centre often captures much faster through its hydrogen-like states.", "direct_multiphonon_cross_section_at_300_K_cm²": {"HSE06": 5e-15, "DD-r²SCAN": 4.1e-14, "HISS": 7.4e-14, "r²SCAN": 4.3e-15}, "its_range_among_the_hybrids_in_decades": 1.2, "in_HSE06": {"coupling_eV_per_u½Å": 0.063, "coupling_taken_at": "Cu_Zn–In_Zn(0)", "Sommerfeld_factor_at_300_K": 8.9, "coefficient_at_300_K_cm³_per_s": 1.2e-07, "cross_section_cm²": {"150 K": 9.3e-16, "450 K": 9.4e-15}, "its_activation_energy_near_300_K_eV": 0.05}}, "hole_capture": {"reaction": "Cu_Zn–In_Zn(0) + h⁺ → Cu_Zn–In_Zn(+1)", "centre": "neutral", "energy_released_eV": {"HSE06": 2.31, "DD-r²SCAN": 2.94, "HISS": 2.81, "r²SCAN": 1.2}, "barrier_rests_on_an_extended_curve_in": "DD-r²SCAN and r²SCAN", "barrier_on_the_curves_eV": {"r²SCAN": 0.09}, "Marcus's_barrier_eV": {"HSE06": 0.59, "DD-r²SCAN": 1.07, "HISS": 0.9, "r²SCAN": 0.16}, "emitted_light_eV": {"HSE06": 1.34, "DD-r²SCAN": 1.88, "HISS": 1.81, "r²SCAN": 0.52}, "its_width_at_0_K_eV": {"HSE06": 0.42, "DD-r²SCAN": 0.44, "HISS": 0.49, "r²SCAN": 0.36}, "doubts_on_the_cross_section": "With the coupling at Cu_Zn–In_Zn(0) instead, HSE06 gives 4.2e-23 cm².", "direct_multiphonon_cross_section_at_300_K_cm²": {"HSE06": 6.9e-19, "DD-r²SCAN": 6.1e-23, "HISS": 3.7e-22, "r²SCAN": 1.4e-14}, "its_range_among_the_hybrids_in_decades": 4.1, "in_HSE06": {"coupling_eV_per_u½Å": 0.061, "coupling_taken_at": "Cu_Zn–In_Zn(+1)", "Sommerfeld_factor_at_300_K": 1.0, "coefficient_at_300_K_cm³_per_s": 6.1e-12, "cross_section_cm²": {"150 K": 2e-20, "450 K": 9.3e-18}, "its_activation_energy_near_300_K_eV": 0.16}}, "agreement_between_methods": {"the_level_lies": {"in the gap's upper half": "HSE06, DD-r²SCAN, HISS and r²SCAN"}, "the_lower_barrier_on_the_curves_is": {"the electron's": "HSE06, DD-r²SCAN and HISS", "neither, within 0.05 eV or both too high": "r²SCAN"}, "the_electron's_capture_is": {"not inverted": "HSE06, DD-r²SCAN, HISS and r²SCAN"}, "the_hole's_capture_is": {"inverted": "HSE06, DD-r²SCAN, HISS and r²SCAN"}, "range_of_λ_among_the_hybrids_as_percent_of_its_mean": 9}, "atoms_in_HSE06": {"orbital_that_takes_the_carrier": "By Löwdin's projections at x = 0.5 and one k-point, which can make like atoms differ, it has 73% on Cu1 (mostly d), 6% on O1 (mostly p) and 5% on O2 (mostly p), and 1% on the half of the atoms that is furthest from the defect.", "bonds_and_near_distances_that_change_most_Å_from_+1_to_0": ["O3–Cu1 1.979 → 2.385", "O4–Cu1 2.135 → 2.310", "Zn3–O3 1.985 → 1.928", "Zn4–O3 1.984 → 1.928", "Zn1–O3 2.020 → 1.970", "Zn2–O1 1.993 → 1.947"], "columns": "atom | place at x = 0, in Å from the defect's middle | move to x = 1, in Å | moments at x = 0 and 1, in μB | Bader charges likewise", "nearest_atoms": ["Cu1 | 0.00 -0.97 -1.36 | 0.00 -0.31 -0.06 | 0.79 0.00 | 1.23 0.68", "In1 | 0.00 0.97 1.36 | 0.00 0.01 -0.09 | 0.00 0.00 | 1.87 1.87", "O1 | 1.68 -1.75 -1.79 | 0.12 -0.08 -0.03 | 0.06 0.00 | -1.28 -1.28", "O2 | -1.68 -1.75 -1.79 | -0.12 -0.08 -0.03 | 0.06 0.00 | -1.28 -1.28", "O3 | 0.00 0.96 -1.75 | 0.00 0.12 0.06 | 0.06 0.00 | -1.29 -1.31", "O4 | 0.00 -0.97 0.78 | 0.00 -0.01 0.09 | 0.01 0.00 | -1.28 -1.28", "O5 | 1.68 1.99 0.77 | 0.03 0.03 0.02 | 0.00 0.00 | -1.30 -1.30", "O6 | -1.68 1.99 0.76 | -0.03 0.03 0.02 | 0.00 0.00 | -1.29 -1.30", "O7 | 0.00 1.02 3.43 | 0.00 0.02 -0.05 | 0.00 0.00 | -1.30 -1.31", "Zn1 | 0.00 1.02 -3.77 | 0.00 -0.03 0.11 | 0.00 0.00 | 1.31 1.30", "Zn2 | 1.64 -3.64 -1.18 | -0.02 -0.01 0.01 | 0.01 0.00 | 1.31 1.30", "Zn3 | -1.65 1.96 -1.26 | -0.01 0.02 0.00 | 0.00 0.00 | 1.31 1.30", "Zn4 | 1.65 1.96 -1.26 | 0.01 0.02 0.00 | 0.00 0.00 | 1.31 1.30"]}, "curves_in_HSE06": {"columns": "x | Q in u½Å | the cell's energy in eV above its own minimum, of Cu_Zn–In_Zn(+1) | of Cu_Zn–In_Zn(0). Brackets mark a point that the curve leaves out, as one charge's electrons are changing their state there or before it, and a dash one that wasn't obtained.", "points": ["-1.21 | -4.02 | 2.656 | –", "-0.97 | -3.22 | 1.459 | –", "-0.71 | -2.37 | 0.672 | (1.899)", "-0.40 | -1.33 | 0.178 | 1.167", "0.00 | 0.00 | 0.000 | 0.564", "0.25 | 0.83 | 0.057 | 0.312", "0.50 | 1.67 | 0.213 | 0.137", "0.75 | 2.50 | 0.453 | 0.034", "1.00 | 3.33 | 0.764 | 0.000", "1.51 | 5.02 | 1.570 | 0.139", "2.05 | 6.84 | 2.653 | 0.599", "2.61 | 8.70 | (3.851) | 1.396", "3.20 | 10.68 | – | 2.594"]}, "host_crystal": {"primitive_cell_Å": ["3.2354 0.0000 0.0000", "-1.6177 2.8020 0.0000", "0.0000 0.0000 5.2115"], "supercell_matrix": [[2, 4, -1], [1, -3, -1], [-4, -3, -1]], "nearest_image_Å": 12.4, "means_over_directions_in_r²SCAN": {"optical_permittivity": 4.36, "static_permittivity": 9.08, "mean_longitudinal_optical_phonon_meV": 70}, "masses_of_one_band_and_valley_in_HSE06": {"electron": {"density_of_states": 0.25, "harmonic_mean": 0.25}, "hole": {"density_of_states": 1.7, "harmonic_mean": 0.7}}}, "notes_on_the_results": {"notes_with_values_in_HSE06_unless_they_name_another_method": ["At the other charge's structure Cu_Zn–In_Zn(0) has a lower electronic state than the one whose values are given: by 0.08 eV in HSE06 (net spin 0 μB) and 0.12 eV in DD-r²SCAN (net spin 0 μB)."]}, "run_times": ["HSE06 relaxation and search for lower electronic states in our DFT code, 3 runs (140 atoms): 21 to 44 s each on one H100.", "HSE06 in our DFT code: both charges' relaxations, the points of both curves, and the searches for lower electronic states (140 atoms): 200 s on one H100.", "HSE06 relaxation of the perfect supercell, and band edges in the primitive cell, in our DFT code (140 atoms): 13 s on one H200.", "HSE06 electron–phonon couplings with the band edges in our DFT code (140 atoms): 122 s on one H100.", "DD-r²SCAN in our DFT code: both charges' relaxations, the points of both curves, and the searches for lower electronic states (140 atoms): 344 s on one H100.", "DD-r²SCAN relaxation of the perfect supercell, and band edges in the primitive cell, in our DFT code (140 atoms): 17 s on one H200.", "HISS in our DFT code: both charges' relaxations, the points of both curves, and the searches for lower electronic states (140 atoms): 263 s on one H100.", "HISS relaxation of the perfect supercell, and band edges in the primitive cell, in our DFT code (140 atoms): 26 s on one H200.", "r²SCAN in our DFT code: both charges' relaxations, the points of both curves, and the searches for lower electronic states (140 atoms): 1,066 s on 32 vCPUs (AMD EPYC 9755).", "r²SCAN relaxation of the perfect supercell, and band edges in the primitive cell, in our DFT code (140 atoms): 12 s on 32 vCPUs (AMD EPYC)."]}